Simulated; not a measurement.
{"property": "migration barrier of a dopant or an impurity", "host": "TiO2", "host_structure": "rutile", "guest": "P", "defect": "interstitial P", "charge": 5, "unpaired_electrons": 0, "choice_of_charge": "A rough first look in r²SCAN tried the charges +5, +3, +1 and −1, and set aside +3, +1 and −1, for which it had no lowest form that held its carriers. This one was taken as the only one left. It needn't be the stable one at a given Fermi level.", "definition": "The highest point of the lowest path that was found on which the guest can travel without end in at least one direction, counted from the defect's lowest form (a form is a relaxed local minimum), at a fixed charge and spin. As for diffusion in equilibrium, the path needn't pass through that form, though a guest that starts there has to get out of it first. The guest may take a host atom's site while that atom stays beside it (within 3.3 Å for the lowest form, unless the path has a lower one, and about 4.5 Å on the way, or 0.3 Å more in the larger cell). It leaves out the energy to form the defect, and any trapping at others.", "method": "Plane-wave PAW DFT in our DFT code, on the host's r²SCAN lattice, with the supercell fixed and all atoms free. Forms were relaxed from many starts and joined by climbing-image elastic bands, in r²SCAN at 420 eV, in 72 sites with one mean-value k-point. The search then went on from its low forms and hops in 270 sites with one mean-value k-point. In all it took 91 relaxations and 78 bands in r²SCAN. r²SCAN's barrier is from single points on the deciding structures, at 520 eV with 2×2×2 k-points. HSE06's adds to each of those the change from r²SCAN to HSE06 in the 72-site cell, where both relaxed the forms and the bands. HSE06 had no search of its own. The barrier has no spin polarisation. Single points at 420 eV, with the searches' k-points, then tested the lowest form and the highest saddle against r²SCAN's triplet and, if that lay under 2.5 eV above, against a start with opposite spins. Warnings about magnetism can come from those. A charged cell has a uniform background, and no correction, which would nearly cancel in a barrier. There is no zero-point, thermal, spin–orbit or added dispersion term.", "known_errors": "Against measured barriers of interstitials, r²SCAN missed 13 in covalent semiconductors, mostly silicon, by 0.11 eV on average (at worst 0.75 too low); 5 of H, Li and He in TiO₂, SnO₂ and In₂O₃ by 0.42 eV on average (at worst 1.15 too low); and 10 loosely measured ones, most in nitrides, by 0.43 eV on average (at worst 1.15 too low). HSE06 did about as well. None was of a halogen or in HfO₂, ZrO₂ or Al₂O₃, and a measured barrier can include trapping or be along a harder direction. The search can miss a lower form or path. A second one, with other random starts and twice the effort, moved 3 of 97 barriers by over 0.1 eV. VASP, on the same structures, came within 0.02 eV of 18 r²SCAN barriers of closed-shell defects in hosts with a gap, on average, and 0.11 at worst.", "doubts": ["Some of these results are doubtful; see the notes after them."], "migration_barrier_eV": {"r2SCAN": 0.68, "HSE06": 0.68}, "r2SCAN_barrier_is_for_travel": "along [0 0 1]", "directions": {"about": "These are r²SCAN's as relaxed, and those by extent count from form A. Directions and planes are in the conventional cell, and stand for their equivalents, which together may span more dimensions than one path does. All but the lowest had a lighter search, and so are upper bounds.", "r2SCAN_barriers_by_extent_of_travel_eV": {"along [0 0 1]": 0.67, "in all three dimensions": 2.23}}, "path": {"about": "Structures and energies here are r²SCAN's as relaxed, before the final single points, and energies count from form A. A letter stands for all of a form's copies by symmetry, and a hop may be taken either way. Up to five of the lowest forms are listed, with those on the path. Other atoms than those named may lie well off their sites.", "forms": {"A": {"r2SCAN_energy_eV": 0.0, "is": "P between the sites. Nearest to the guest are 4 O at 1.55 Å."}, "B": {"r2SCAN_energy_eV": 0.42, "is": "P between the sites, with a displaced Ti atom 3.0 Å from it. Nearest to the guest are 4 O at 1.53 to 1.57 Å."}, "C": {"r2SCAN_energy_eV": 0.57, "is": "P between the sites. Nearest to the guest are 6 O at 1.64 to 1.76 Å."}, "D": {"r2SCAN_energy_eV": 0.63, "is": "P between the sites. Nearest to the guest are 5 O at 1.60 to 1.74 Å."}, "E": {"r2SCAN_energy_eV": 0.71, "is": "P 0.7 Å from a site of Ti, with a displaced Ti atom 2.9 Å from it. Nearest to the guest are 4 O at 1.53 to 1.58 Å."}}, "hops": [{"hop": 1, "between": ["A", "C"], "largest_moves": "P by 0.7 Å", "r2SCAN_energies_along_it_eV": [0.0, 0.22, 0.67, 0.65, 0.56], "is_the_highest": true}], "a_sequence_of_hops_that_repeats": [1, 1], "at_the_highest_saddle": "Nearest to the guest are 4 O at 1.58 to 1.64 Å and 1 O at 1.99 Å."}, "r2SCAN_as_relaxed_by_sites_in_the_supercell_eV": {"72": 0.57, "270": 0.67, "72, for the larger cell's form and saddle": 0.57}, "structures": {"about": "The cells are the host's r²SCAN ones. The atoms are those within 4.5 Å of the guest, in Å from it, as r²SCAN relaxed them. The saddle needn't lie beside the lowest form.", "space_group": "P4_2/mnm (136)", "conventional_cell_ang": [[4.597, 0.0, 0.0], [0.0, 4.597, 0.0], [0.0, 0.0, 2.953]], "supercell_ang": [[13.791, 0.0, 0.0], [0.0, 13.791, 0.0], [0.0, 0.0, 14.767]], "lowest_form": ["P 0.00 0.00 0.00", "O -0.77 -1.13 -0.72", "O -1.13 0.77 0.72", "O 0.77 1.13 -0.72", "O 1.13 -0.77 0.72", "O 1.49 -0.92 -2.19", "O -1.48 0.92 -2.19", "O 0.92 1.49 2.19", "O -0.92 -1.49 2.19", "Ti -2.67 -0.01 -0.86", "Ti -0.02 2.67 0.86", "Ti 2.67 0.02 -0.86", "Ti 0.02 -2.67 0.86", "Ti -0.12 2.41 -2.32", "Ti 2.41 0.12 2.33", "Ti -2.41 -0.12 2.32", "Ti 0.12 -2.41 -2.32", "O 0.89 -3.17 -0.72", "O 3.17 0.90 0.72", "O -3.17 -0.89 0.72", "O -0.90 3.17 -0.72", "O -0.85 -1.38 -3.66", "O 0.85 1.38 -3.66", "O 1.38 -0.85 3.66", "O -1.39 0.85 3.66", "O -3.23 -0.93 -2.28", "O 3.23 0.93 -2.28", "O -0.93 3.23 2.28", "O 0.93 -3.23 2.28", "O 1.42 3.74 0.73", "O 3.74 -1.42 -0.73", "O -1.42 -3.74 0.73", "O -3.74 1.43 -0.73", "Ti 2.20 -0.05 -3.72", "Ti 0.05 2.21 3.72", "Ti -0.05 -2.20 3.72", "Ti -2.21 0.05 -3.72", "O -1.39 -3.66 -2.18", "O 3.66 -1.39 2.18", "O 1.39 3.66 -2.18", "O -3.66 1.39 2.19"], "highest_saddle": ["P 0.00 0.00 0.00", "O -0.68 1.02 -0.99", "O -1.21 -0.97 0.36", "O 1.36 0.75 0.34", "O 0.76 -1.16 -0.87", "O -0.67 1.09 1.52", "O 0.95 -1.52 1.80", "Ti 0.11 2.60 0.43", "Ti 0.07 -2.75 0.43", "Ti -2.55 -0.11 -1.24", "Ti 2.64 -0.13 -1.20", "Ti -2.39 -0.06 1.90", "O 1.52 0.79 -2.59", "O -1.40 -1.03 -2.58", "Ti 2.53 -0.21 1.93", "O -3.14 0.77 0.34", "O 0.97 3.07 -1.15", "O 3.26 -1.04 0.35", "Ti 0.18 2.22 -2.70", "O -0.81 -3.31 -1.12", "Ti -0.08 -2.47 -2.70", "O -1.33 -0.99 3.29", "O 1.48 0.74 3.29", "O 0.98 3.13 1.91", "O -1.37 3.60 0.35", "O -0.84 -3.34 1.88", "Ti 0.15 2.11 3.38", "Ti 0.10 -2.31 3.31", "O -3.66 -1.54 -1.12", "O 1.51 -3.84 0.35", "O 3.79 1.28 -1.11", "O -3.14 0.82 -2.64", "O 3.24 -1.08 -2.61", "O -3.61 -1.52 1.80", "O -0.80 1.26 -4.06", "O 3.75 1.26 1.81", "O 0.93 -1.51 -4.05"]}, "notes_on_the_results": {"doubts": ["In r²SCAN a form with the displaced host atom further from the guest, or the host further rearranged, lies up to 0.5 eV below the lowest compact form. It isn't the zero here, so the barrier may be too low by that much, or the defect may break up before it travels."]}, "warnings_in_any_run_including_those_set_aside": {"cutoff_below_recommended": "The cutoff of 420 eV is below the recommended 500 eV.", "lost_moment": "An atom or the cell lost its initial magnetic moment.", "neb_end_point": "The last end point has a residual force of 0.0619 eV/Å, so the barrier from this end point is underestimated.", "no_starting_moments": "The calculation may have missed a lower-energy magnetic state."}, "run_times": ["a first look at one charge, with several r²SCAN relaxations side by side, in our DFT code (73 atoms): 190 s on 16 vCPUs (AMD EPYC).", "a stretch of the search, which is many r²SCAN relaxations and elastic bands, in our DFT code, 3 runs (73 to 271 atoms): 1,701 to 8,710 s each on 16 vCPUs (AMD EPYC).", "r²SCAN single point, in our DFT code, 2 runs (73 atoms): 19 to 24 s each on 16 vCPUs (AMD EPYC).", "r²SCAN single point, at the higher cutoff and on the finer mesh, in our DFT code, 2 runs (271 atoms): 359 to 442 s each on 16 vCPUs (AMD EPYC).", "relaxations in r²SCAN and then in HSE06, in our DFT code (73 atoms): 61 s on 16 vCPUs (AMD EPYC).", "elastic bands in r²SCAN and then in HSE06, with their ends' relaxations, in our DFT code (73 atoms): 296 s on 16 vCPUs (AMD EPYC).", "HSE06 single point, in our DFT code (73 atoms): 47 s on 16 vCPUs (AMD EPYC).", "r²SCAN single points that test a closed shell against spin-polarised states, in our DFT code, 3 runs (73 to 271 atoms): 51 to 711 s each on 16 vCPUs (AMD EPYC, Intel Xeon)."]}